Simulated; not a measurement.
{"formula": "Er2O2S", "space_group": "P-3m1", "property": "refractive index and optical absorption", "method": {"name": "r²SCAN by independent particles, moved to HSE06's gap, without excitons, local fields, phonons or spin–orbit coupling", "program": "our DFT code"}, "notes": ["The 4f electrons of Er are held in the core, so every transition from or to them is missing, and the real crystal can absorb light below these onsets.", "The remaining notes are on the crystal's structure and ground state.", "Er is calculated as trivalent, with its 4f electrons held in the core, so their moment and levels are left out. Its PAW file is pslibrary's, regenerated with an added f projector that was set by agreement with VASP.", "The gap in r²SCAN is usually too narrow, but the 4f levels that are left out, above all Pr's and Tb's, can really lie inside a wide gap, and make the real one narrower still."], "values": {"refractive_index_at_long_wavelengths": 2.15, "electronic_permittivity": 4.64, "refractive_index_at_589_nm": 2.21, "birefringence_at_long_wavelengths": 0.002, "birefringence_at_589_nm": 0.001, "abbe_number": 31, "onset_of_direct_absorption_at_1_per_μm_eV": 4.79, "onset_above_band_gap_eV": 0.63, "onset_of_direct_absorption_at_10_per_μm_eV": 5.61, "direct_absorption_at_589_nm_per_μm": 0, "efficiency_of_an_ideal_solar_cell_0.5_μm_thick_by_direct_absorption_percent": 0.0}, "structure": {"cell": {"a": 3.739, "c": 6.522}, "sites": [["Er", "2d", "1/3", "2/3", 0.2836], ["O", "2d", "1/3", "2/3", 0.6289], ["S", "1a", 0, 0, 0]], "relaxed_in": "r²SCAN", "starting_structure": "a calculated one from the Materials Project"}, "ground_state": {"method": "r²SCAN", "program": "our DFT code", "energy_above_hull_meV_per_atom": 0, "magnetic_order_without_4f_moments": "none"}, "notes_on_the_results": {"notes": ["Every transition is moved up by 0.63 eV, which makes the least direct gap 4.29 eV, as in HSE06. The band gap in HSE06 is 4.15 eV, and without phonons nothing is absorbed between the two.", "The transition across r²SCAN's least direct gap, at Γ, is weak: its Kane energy 2|p|²/m is 0.03 eV, as a mean over polarisations (0.04 across c and 0.00 along c). That is summed over the 2 transitions within about 0.03 eV of the lowest. The first transition at that point whose mean Kane energy is 1 eV or more lies 0.35 eV higher.", "Direct absorption that is under 1 per μm, but can still matter in a thick piece, begins at the least direct gap of 4.29 eV.", "Some polarisation reaches 1 per μm at 4.67 eV, and at 4.93 eV all of them do, a spread of 0.26 eV. By axis, it is first reached at 4.93 eV across c and 4.67 eV along c.", "Up to 11 eV, the mean ε₂, smoothed, has a peak of 11 at 8.5 eV.", "The onsets share the error of HSE06's gap. In our tests on crystals other than halides to which it gave 4 to 6 eV, HSE06 missed 14 measured band gaps by 0.4 eV on average, nearly always too narrow, and 28 edges of absorption by as much, either way."], "on_the_method": {"known_error": "We have no test with 4f electrons held in the core, and in our tests on 54 other crystals with direct gaps over 1.2 eV, it missed the refractive index measured below the gap by 3% on average."}}, "run_times": {"this_property": ["Our DFT code, HSE06 single point with band energies (5 atoms, 75 k-points, bands at 3 k-points): 11 s on 16 vCPUs (AMD EPYC).", "Our DFT code, r²SCAN single point with independent-particle optics, 2 runs (5 atoms, 243 k-points): 4 s (1 k-point for the optics, 20 empty bands) and 47 s (28 empty bands) on 4 vCPUs (AMD EPYC).", "Together these used 6.3 vCPU-minutes."]}}